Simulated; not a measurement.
{"formula": "MgHf2ZrIr4", "space_group": "R-3m", "property": "orbital make-up of the electronic states", "method": {"name": "r²SCAN, with Löwdin's projections of the states", "program": "our DFT code", "known_error": "In our tests on 61 crystals, our DFT code and VASP agreed within 0.05 eV on a centre and 1 point on a share nine times in ten, but another choice of orbitals often changes a share by 10 to 60% of itself, and typically moves a centre by 0.1 eV, or by 0.3 for an early metal's d and 0.7 for a metal's p."}, "notes": ["Our DFT code projects the states on free atoms' orbitals, made orthogonal by Löwdin's method, and our own script averages over energy, so counts and shares are approximate.", "A shell's centre is the mean energy of the middle 80% of its filled states, over all its element's atoms, and its marks are the means around their 10% and 90% points. Its count includes its share of the bonds, so a formally empty shell has one too.", "Energies are from the Fermi level, and states are counted down to −12 eV, or −17 for Hf 5d and Zr 4d. A shell may have gaps between its marks, so its centre is a mean and needn't be a level. Weight in a distant band can pull a mark far out, and the centre too.", "Densities of states are of both spins, and are converged to about 5%, except beside narrow peaks and in dips. Those at the Fermi level are averaged over about 0.1 eV, so beside a steep edge they take in its tail.", "The rest of the states lies in shells that aren't named, such as most elements' outer s, or in no orbital, as between the atoms. Most metals' empty p shells aren't projected on, so their neighbours' counts and shares take in part of that weight.", "These states are calculated without spin–orbit coupling, which would split Hf 5d and Ir 5d.", "The remaining notes are on the crystal's structure and ground state.", "The magnetic orders were compared without spin–orbit coupling, which is strong on Ir, and can change which is lowest."], "caution": "The crystal's structure or ground state is in some doubt; see the notes after the results.", "structure": {"cell": {"a": 4.587, "c": 22.472}, "sites": [["Mg", "3a", 0, 0, 0], ["Hf", "6c", 0, 0, 0.2549], ["Zr", "3b", 0, 0, 0.5], ["Ir", "6c", 0, 0, 0.1277], ["Ir", "6c", 0, 0, 0.3779]], "relaxed_in": "r²SCAN", "starting_structure": "a calculated one from the Alexandria database"}, "values": {"filled_shells": {"Hf 5d": {"electrons_per_atom": 3.0, "centre_eV": -3.77, "lower_mark_eV": -5.8, "upper_mark_eV": -1.4}, "Zr 4d": {"electrons_per_atom": 3.0, "centre_eV": -3.98, "lower_mark_eV": -5.9, "upper_mark_eV": -1.5}, "Ir 5d": {"electrons_per_atom": 8.1, "centre_eV": -3.58, "lower_mark_eV": -5.3, "upper_mark_eV": -1.9}}, "states_at_the_fermi_level_per_eV_per_atom": 0.67, "mean_states_per_eV_per_atom_in_ranges_from_the_fermi_level": {"−1.5 to 0 eV": 0.29, "−0.3 to 0 eV": 0.43, "0 to 0.3 eV": 0.85, "0 to 1.5 eV": 0.82}, "shares_at_the_fermi_level_percent": {"Ir 5d": 59, "Hf 5d": 16, "Zr 4d": 9, "the rest": 16}, "states_at_the_fermi_level_per_eV_per_atom_of_its_element": {"Hf 5d": 0.44, "Zr 4d": 0.46, "Ir 5d": 0.79}}, "ground_state": {"method": "r²SCAN", "program": "our DFT code", "energy_above_hull_meV_per_atom": 81, "magnetic_order": "ferromagnetic"}, "notes_on_the_results": {"notes": ["Within 1.5 eV of the Fermi level the density of states, per eV and atom and averaged over about 0.1 eV, is highest (1.00) at the upper end of that range. Within 1.5 eV of the Fermi level it is lowest (0.13) at −0.85 eV.", "The remaining notes are on the crystal's structure and ground state.", "DFT often gives a metal weak moments that the real one lacks, so this one's may not be real."]}, "run_times": {"this_property": ["Our DFT code, r²SCAN single point with density of states (8 atoms, 9×9×9 k-mesh, 17×17×17 k-mesh for the density of states, spin-polarised): 1.8 min on 16 vCPUs (Intel Xeon)."]}}